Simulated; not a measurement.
{"formula": "C9H12O3S", "space_group": "P2_1", "property": "band gap", "method": {"name": "HSE06, without phonons or spin–orbit coupling, but for the values that name the coupling", "program": "dft", "known_error": "In our tests on crystals of molecules or rare-gas atoms, HSE06's gap was 2 to 4.6 eV narrower than our G₀W₀'s and 3.8 narrower than one measured band gap, though 0.3 above one edge of absorption."}, "notes": ["HSE06's band edges were sought on its k-mesh, at points where the ground state's bands lie at or near their edges, and where its own levels pointed to a narrower gap. So a place that symmetry doesn't fix is usually taken from those bands, and is only rough.", "Coordinates of k are in the reciprocal axes of the conventional cell."], "structure": {"cell": {"a": 7.532, "b": 5.346, "c": 11.375, "beta": 91.19}, "sites": [["C", "2a", 0.0237, -0.006, 0.1464], ["C", "2a", 0.0309, 0.122, 0.7144], ["C", "2a", 0.0504, 0.5, 0.3833], ["C", "2a", 0.0569, 0.8342, 0.2527], ["C", "2a", 0.174, 0.4867, 0.8861], ["C", "2a", 0.2005, 0.6182, 0.4248], ["C", "2a", 0.3175, 0.5441, 0.526], ["C", "2a", 0.4519, 0.6882, 0.8722], ["C", "2a", 0.4711, 0.4051, 0.1936], ["H", "2a", 0.0023, 0.329, 0.4224], ["H", "2a", 0.0582, 0.1892, 0.1655], ["H", "2a", 0.1477, 0.0521, 0.7606], ["H", "2a", 0.1509, 0.0481, 0.003], ["H", "2a", 0.2824, 0.3559, 0.5546], ["H", "2a", 0.3025, 0.6685, 0.6016], ["H", "2a", 0.3329, 0.4327, 0.1658], ["H", "2a", 0.4577, 0.546, 0.5031], ["H", "2a", 0.4564, 0.717, 0.967], ["H", "2a", 0.4572, 0.0773, 0.8255], ["H", "2a", 0.475, 0.3727, 0.2883], ["H", "2a", 0.4823, 0.0117, 0.1475], ["O", "2a", 0.124, 0.9025, 0.0519], ["O", "2a", 0.2417, 0.3287, 0.9496], ["O", "2a", 0.2648, 0.6686, 0.8363], ["S", "2a", 0.24, 0.8836, 0.3435]], "relaxed_in": "r²SCAN+rVV10", "starting_structure": "a measured one from the Crystallography Open Database"}, "values": {"band_gap_eV": 4.68, "gap_type": "indirect", "valence_top_at": "near k = (0, 0.33, 0)", "conduction_bottom_at": "zone-boundary point k = (0.5, 0, 0)", "least_direct_gap_eV": 4.77, "least_direct_gap_at": "zone-boundary point k = (0.5, 0, 0)", "band_gap_with_spin_orbit_eV": 4.68}, "ground_state": {"method": "r²SCAN+rVV10", "program": "dft", "energy_above_hull_meV_per_atom": 171, "band_gap_eV": 3.86, "magnetic_order": "none"}, "notes_on_the_results": {"notes": ["Spin–orbit coupling doesn't change the gap in r²SCAN on this structure, and so is taken not to change HSE06's."]}, "run_times": {"this_property": ["HSE06 single point with band energies (50 atoms, 18 k-points, bands at 6 k-points): 32 s on 16 vCPUs (AMD EPYC).", "r²SCAN single point, 2 runs (50 atoms): 7 s (24 k-points) and 22 s (105 k-points) on 16 vCPUs (AMD EPYC).", "r²SCAN single point with band energies, 2 runs (50 atoms, 24 k-points): 11 s (bands at 14 k-points) and 29 s (bands at 74 k-points) on 16 vCPUs (AMD EPYC).", "r²SCAN+SOC single point with band energies (50 atoms, 24 k-points, with a search for the band edges over many further k-points): 1.7 min on 16 vCPUs (AMD EPYC).", "Together these used 54 vCPU-minutes.", "Of these, the runs added for a study of the band edges with spin–orbit coupling (methods run: r²SCAN, r²SCAN+SOC) used 46 vCPU-minutes.", "A calculation may also rest on runs that weren't added for it."]}}